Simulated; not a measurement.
{"material": "amorphous Sc₀.₇Ca₀.₃O₁.₃₅ on 4H-SiC", "family": "amorphous insulators on GaN and silicon carbide", "design": {"channel": "4H-SiC", "host": "Sc", "guest": "Ca", "share": 0.3, "nitrogen": 0}, "what": "one periodic stack of amorphous Sc₀.₇Ca₀.₃O₁.₃₅ and 4H-SiC(0001), with two interfaces", "formula": "Ca13Sc30C120H24O70Si120", "method": "Quenched from the melt with the learned potential PET-MAD, and partly relaxed in r²SCAN with the channel's inner planes held. The barriers use this stack's line-up, HSE06 edges for the channel, and dielectric-dependent PBE0 edges for the vibrating glass. The channel is two mirrored halves, whose backs are capped with hydrogen and face each other across a gap.", "check_against_measurements": {"summary": "Barriers for holes were compared with 18 photoemission values from three groups, mostly of simple oxides on GaN. A change of insulator within one group's values was 0.63 eV off, against 1.03 eV for predicting no change, but among the metal oxides alone it was hardly better than predicting no change. Barriers for electrons failed the same check (1.6 eV off, no better than no change), and oxynitrides, the interface's own dipole and the other properties are unchecked.", "properties": {"barrier for holes": {"bar": "missed, with an error in a change of 0.63 eV, where 0.5 was allowed and predicting no change gives 1.03", "least_change_taken_as_resolved": "0.65 eV"}}, "failed": {"barrier for electrons": "an error in a change of 1.63 eV, against a bar of 0.50 and 1.60 for predicting no change"}}, "known_limit": "Against 12 measured cases on GaN and SiC, ten of this method's conduction edges were within about 0.8 eV, as often high as low. MgO's was about 3 eV too low, and that of an oxide of Al and Ti 1.5 eV too high. So a change in the barrier for electrons between insulators was no better than predicting none.", "caveats": ["By our own rule, a cell is partly crystallised if its cations' strongest Bragg peak is over half a perfect crystal's. Glassy ones have 0.15 to 0.4 of it, and some lie between.", "The hybrid's gaps of these glasses can miss those of real films by about 2 eV either way. Silica's is 9.9 eV against a measured 8.9 (Afanas'ev and Stesmans, 2000), and MgO's barriers on GaN are 2.3 eV for holes and 0.1 for electrons, against a measured 1.2 and 2.8 (Supardan and colleagues, 2019)."], "quench_ps": 13.8, "partly_crystallised": false, "strongest_bragg_peak_of_the_cations": 0.263, "barriers_ev": {"electrons": -0.561, "holes": 3.181}, "r2scan_gap_at_one_k_point_ev": 0.465, "largest_force_left_ev_angstrom": 0.151, "structure_from_learned_potential": {"lattice_angstrom": [[9.228, 5.328, 0.0], [-9.228, 5.328, 0.0], [0.0, 0.0, 47.147]], "sites_fractional": [["Si", 0.0014, 0.5055, 0.5727], ["Si", 0.1688, 0.8422, 0.583], ["Si", 0.9979, 0.0032, 0.5833], ["Si", 0.1691, 0.3417, 0.5819], ["Si", 0.3365, 0.6717, 0.5808], ["Si", 0.3334, 0.1704, 0.582], ["Si", 0.5017, 0.507, 0.5815], ["Si", 0.6698, 0.8357, 0.5803], ["Si", 0.4976, 0.004, 0.5812], ["Si", 0.6661, 0.3344, 0.5818], ["Si", 0.8354, 0.6728, 0.5818], ["Si", 0.8342, 0.1725, 0.5824], ["C", 0.1687, 0.6736, 0.5679], ["C", 0.333, 0.0049, 0.5675], ["C", 0.1669, 0.172, 0.569], ["C", 0.3347, 0.5041, 0.5675], ["C", 0.5017, 0.8381, 0.5677], ["C", 0.5004, 0.3375, 0.5685], ["C", 0.6681, 0.6686, 0.5671], ["C", 0.8346, 0.0061, 0.568], ["C", 0.6672, 0.1697, 0.568], ["C", 0.8327, 0.503, 0.5678], ["C", 0.0016, 0.838, 0.5684], ["C", 0.0011, 0.3373, 0.5674], ["Si", 0.1678, 0.6689, 0.5272], ["Si", 0.3329, 0.0013, 0.5281], ["Si", 0.1669, 0.1673, 0.5287], ["Si", 0.3341, 0.5003, 0.5279], ["Si", 0.5007, 0.8343, 0.528], ["Si", 0.4994, 0.3335, 0.5284], ["Si", 0.6668, 0.667, 0.5278], ["Si", 0.8335, 0.001, 0.5283], ["Si", 0.6663, 0.1665, 0.5282], ["Si", 0.8321, 0.5003, 0.5271], ["Si", 0.0004, 0.835, 0.5286], ["Si", 0.0, 0.3326, 0.5271], ["C", 0.1667, 0.5, 0.5146], ["C", 0.3333, 0.8333, 0.5146], ["C", 0.1667, 1.0, 0.5146], ["C", 0.3333, 0.3333, 0.5146], ["C", 0.5, 0.6667, 0.5146], ["C", 0.5, 0.1667, 0.5146], ["C", 0.6667, 0.5, 0.5146], ["C", 0.8333, 0.8333, 0.5146], ["C", 0.6667, 1.0, 0.5146], ["C", 0.8333, 0.3333, 0.5146], ["C", 0.0, 0.6667, 0.5146], ["C", 0.0, 0.1667, 0.5146], ["Si", 0.1667, 0.5, 0.4744], ["Si", 0.3333, 0.8333, 0.4744], ["Si", 0.1667, 1.0, 0.4744], ["Si", 0.3333, 0.3333, 0.4744], ["Si", 0.5, 0.6667, 0.4744], ["Si", 0.5, 0.1667, 0.4744], ["Si", 0.6667, 0.5, 0.4744], ["Si", 0.8333, 0.8333, 0.4744], ["Si", 0.6667, 1.0, 0.4744], ["Si", 0.8333, 0.3333, 0.4744], ["Si", 0.0, 0.6667, 0.4744], ["Si", 0.0, 0.1667, 0.4744], ["C", 0.1667, 0.6667, 0.4611], ["C", 0.3333, 0.0, 0.4611], ["C", 0.1667, 0.1667, 0.4611], ["C", 0.3333, 0.5, 0.4611], ["C", 0.5, 0.8333, 0.4611], ["C", 0.5, 0.3333, 0.4611], ["C", 0.6667, 0.6667, 0.4611], ["C", 0.8333, 0.0, 0.4611], ["C", 0.6667, 0.1667, 0.4611], ["C", 0.8333, 0.5, 0.4611], ["C", 0.0, 0.8333, 0.4611], ["C", 0.0, 0.3333, 0.4611], ["Si", 0.1667, 0.6667, 0.421], ["Si", 0.3333, 0.0, 0.421], ["Si", 0.1667, 0.1667, 0.421], ["Si", 0.3333, 0.5, 0.421], ["Si", 0.5, 0.8333, 0.421], ["Si", 0.5, 0.3333, 0.421], ["Si", 0.6667, 0.6667, 0.421], ["Si", 0.8333, 0.0, 0.421], ["Si", 0.6667, 0.1667, 0.421], ["Si", 0.8333, 0.5, 0.421], ["Si", 0.0, 0.8333, 0.421], ["Si", 0.0, 0.3333, 0.421], ["C", 1.0, 0.5, 0.4078], ["C", 0.1667, 0.8333, 0.4078], ["C", 0.0, 0.0, 0.4078], ["C", 0.1667, 0.3333, 0.4078], ["C", 0.3333, 0.6667, 0.4078], ["C", 0.3333, 0.1667, 0.4078], ["C", 0.5, 0.5, 0.4078], ["C", 0.6667, 0.8333, 0.4078], ["C", 0.5, 1.0, 0.4078], ["C", 0.6667, 0.3333, 0.4078], ["C", 0.8333, 0.6667, 0.4078], ["C", 0.8333, 0.1667, 0.4078], ["Si", 1.0, 0.5, 0.3676], ["Si", 0.1667, 0.8333, 0.3676], ["Si", 0.0, 0.0, 0.3676], ["Si", 0.1667, 0.3333, 0.3676], ["Si", 0.3333, 0.6667, 0.3676], ["Si", 0.3333, 0.1667, 0.3676], ["Si", 0.5, 0.5, 0.3676], ["Si", 0.6667, 0.8333, 0.3676], ["Si", 0.5, 1.0, 0.3676], ["Si", 0.6667, 0.3333, 0.3676], ["Si", 0.8333, 0.6667, 0.3676], ["Si", 0.8333, 0.1667, 0.3676], ["C", 0.1667, 0.6667, 0.3543], ["C", 0.3333, 0.0, 0.3543], ["C", 0.1667, 0.1667, 0.3543], ["C", 0.3333, 0.5, 0.3543], ["C", 0.5, 0.8333, 0.3543], ["C", 0.5, 0.3333, 0.3543], ["C", 0.6667, 0.6667, 0.3543], ["C", 0.8333, 0.0, 0.3543], ["C", 0.6667, 0.1667, 0.3543], ["C", 0.8333, 0.5, 0.3543], ["C", 0.0, 0.8333, 0.3543], ["C", 0.0, 0.3333, 0.3543], ["H", 0.1667, 0.6667, 0.3316], ["H", 0.3333, 0.0, 0.3316], ["H", 0.1667, 0.1667, 0.3316], ["H", 0.3333, 0.5, 0.3316], ["H", 0.5, 0.8333, 0.3316], ["H", 0.5, 0.3333, 0.3316], ["H", 0.6667, 0.6667, 0.3316], ["H", 0.8333, 0.0, 0.3316], ["H", 0.6667, 0.1667, 0.3316], ["H", 0.8333, 0.5, 0.3316], ["H", 0.0, 0.8333, 0.3316], ["H", 0.0, 0.3333, 0.3316], ["Si", 0.9963, 0.4983, 0.0013], ["Si", 0.1641, 0.8299, 0.9998], ["Si", 0.0078, 0.0022, 0.998], ["Si", 0.1618, 0.335, 0.9984], ["Si", 0.336, 0.6663, 0.0004], ["Si", 0.3346, 0.1733, 0.9988], ["Si", 0.5023, 0.5025, 0.9996], ["Si", 0.666, 0.8332, 0.0001], ["Si", 0.4997, 0.0003, 0.9986], ["Si", 0.6683, 0.3343, 0.9995], ["Si", 0.8347, 0.6697, 0.9994], ["Si", 0.8332, 0.1655, 0.9974], ["C", 0.1677, 0.6654, 0.0134], ["C", 0.3326, 0.0016, 0.0118], ["C", 0.1681, 0.1706, 0.0128], ["C", 0.3338, 0.4997, 0.0128], ["C", 0.4999, 0.835, 0.0133], ["C", 0.5023, 0.3355, 0.013], ["C", 0.6673, 0.6682, 0.0134], ["C", 0.836, 0.0004, 0.0119], ["C", 0.6665, 0.1659, 0.012], ["C", 0.8319, 0.5016, 0.0137], ["C", 0.001, 0.8337, 0.0131], ["C", 0.9959, 0.3313, 0.0133], ["Si", 0.1669, 0.6665, 0.0534], ["Si", 0.3332, 0.0006, 0.0526], ["Si", 0.1668, 0.1674, 0.0527], ["Si", 0.3333, 0.4996, 0.053], ["Si", 0.5, 0.8338, 0.0533], ["Si", 0.5003, 0.3337, 0.0531], ["Si", 0.6669, 0.6669, 0.0533], ["Si", 0.8343, 0.0005, 0.0525], ["Si", 0.6668, 0.1664, 0.0527], ["Si", 0.8327, 0.5002, 0.0534], ["Si", 0.0001, 0.8336, 0.0531], ["Si", 0.9989, 0.3322, 0.0531], ["C", 0.1667, 0.5, 0.0666], ["C", 0.3333, 0.8333, 0.0666], ["C", 0.1667, 1.0, 0.0666], ["C", 0.3333, 0.3333, 0.0666], ["C", 0.5, 0.6667, 0.0666], ["C", 0.5, 0.1667, 0.0666], ["C", 0.6667, 0.5, 0.0666], ["C", 0.8333, 0.8333, 0.0666], ["C", 0.6667, 1.0, 0.0666], ["C", 0.8333, 0.3333, 0.0666], ["C", 0.0, 0.6667, 0.0666], ["C", 0.0, 0.1667, 0.0666], ["Si", 0.1667, 0.5, 0.1068], ["Si", 0.3333, 0.8333, 0.1068], ["Si", 0.1667, 1.0, 0.1068], ["Si", 0.3333, 0.3333, 0.1068], ["Si", 0.5, 0.6667, 0.1068], ["Si", 0.5, 0.1667, 0.1068], ["Si", 0.6667, 0.5, 0.1068], ["Si", 0.8333, 0.8333, 0.1068], ["Si", 0.6667, 1.0, 0.1068], ["Si", 0.8333, 0.3333, 0.1068], ["Si", 0.0, 0.6667, 0.1068], ["Si", 0.0, 0.1667, 0.1068], ["C", 0.1667, 0.6667, 0.1202], ["C", 0.3333, 0.0, 0.1202], ["C", 0.1667, 0.1667, 0.1202], ["C", 0.3333, 0.5, 0.1202], ["C", 0.5, 0.8333, 0.1202], ["C", 0.5, 0.3333, 0.1202], ["C", 0.6667, 0.6667, 0.1202], ["C", 0.8333, 0.0, 0.1202], ["C", 0.6667, 0.1667, 0.1202], ["C", 0.8333, 0.5, 0.1202], ["C", 0.0, 0.8333, 0.1202], ["C", 0.0, 0.3333, 0.1202], ["Si", 0.1667, 0.6667, 0.1602], ["Si", 0.3333, 0.0, 0.1602], ["Si", 0.1667, 0.1667, 0.1602], ["Si", 0.3333, 0.5, 0.1602], ["Si", 0.5, 0.8333, 0.1602], ["Si", 0.5, 0.3333, 0.1602], ["Si", 0.6667, 0.6667, 0.1602], ["Si", 0.8333, 0.0, 0.1602], ["Si", 0.6667, 0.1667, 0.1602], ["Si", 0.8333, 0.5, 0.1602], ["Si", 0.0, 0.8333, 0.1602], ["Si", 0.0, 0.3333, 0.1602], ["C", 1.0, 0.5, 0.1735], ["C", 0.1667, 0.8333, 0.1735], ["C", 0.0, 0.0, 0.1735], ["C", 0.1667, 0.3333, 0.1735], ["C", 0.3333, 0.6667, 0.1735], ["C", 0.3333, 0.1667, 0.1735], ["C", 0.5, 0.5, 0.1735], ["C", 0.6667, 0.8333, 0.1735], ["C", 0.5, 1.0, 0.1735], ["C", 0.6667, 0.3333, 0.1735], ["C", 0.8333, 0.6667, 0.1735], ["C", 0.8333, 0.1667, 0.1735], ["Si", 1.0, 0.5, 0.2136], ["Si", 0.1667, 0.8333, 0.2136], ["Si", 0.0, 0.0, 0.2136], ["Si", 0.1667, 0.3333, 0.2136], ["Si", 0.3333, 0.6667, 0.2136], ["Si", 0.3333, 0.1667, 0.2136], ["Si", 0.5, 0.5, 0.2136], ["Si", 0.6667, 0.8333, 0.2136], ["Si", 0.5, 1.0, 0.2136], ["Si", 0.6667, 0.3333, 0.2136], ["Si", 0.8333, 0.6667, 0.2136], ["Si", 0.8333, 0.1667, 0.2136], ["C", 0.1667, 0.6667, 0.227], ["C", 0.3333, 0.0, 0.227], ["C", 0.1667, 0.1667, 0.227], ["C", 0.3333, 0.5, 0.227], ["C", 0.5, 0.8333, 0.227], ["C", 0.5, 0.3333, 0.227], ["C", 0.6667, 0.6667, 0.227], ["C", 0.8333, 0.0, 0.227], ["C", 0.6667, 0.1667, 0.227], ["C", 0.8333, 0.5, 0.227], ["C", 0.0, 0.8333, 0.227], ["C", 0.0, 0.3333, 0.227], ["H", 0.1667, 0.6667, 0.2497], ["H", 0.3333, 0.0, 0.2497], ["H", 0.1667, 0.1667, 0.2497], ["H", 0.3333, 0.5, 0.2497], ["H", 0.5, 0.8333, 0.2497], ["H", 0.5, 0.3333, 0.2497], ["H", 0.6667, 0.6667, 0.2497], ["H", 0.8333, 0.0, 0.2497], ["H", 0.6667, 0.1667, 0.2497], ["H", 0.8333, 0.5, 0.2497], ["H", 0.0, 0.8333, 0.2497], ["H", 0.0, 0.3333, 0.2497], ["O", 0.9927, 0.502, 0.9668], ["Sc", 0.5794, 0.1675, 0.6987], ["Sc", 0.3325, 0.7299, 0.758], ["O", 0.1543, 0.3456, 0.9645], ["Sc", 0.0092, 0.0931, 0.7546], ["O", 0.7369, 0.3778, 0.7133], ["Ca", 0.867, 0.3491, 0.934], ["O", 0.9796, 0.3359, 0.8126], ["O", 0.16, 0.3562, 0.6162], ["O", 0.8401, 0.7885, 0.6819], ["O", 0.1772, 0.7336, 0.7868], ["O", 0.1775, 0.9306, 0.6764], ["O", 0.089, 0.5293, 0.9091], ["Ca", 0.1551, 0.1806, 0.6425], ["Sc", 0.0472, 0.7453, 0.756], ["O", 0.2593, 0.8817, 0.738], ["O", 0.6687, 0.3421, 0.6159], ["O", 0.4931, 0.8714, 0.8385], ["Ca", 0.3099, 0.9999, 0.9406], ["O", 0.9634, 0.8794, 0.749], ["O", 0.4951, 0.9125, 0.7812], ["Sc", 0.7689, 0.5803, 0.6996], ["O", 0.5682, 0.7583, 0.6658], ["Ca", 0.991, 0.5544, 0.8171], ["O", 0.0154, 0.3445, 0.6858], ["O", 0.5005, 0.7228, 0.7343], ["O", 0.4235, 0.9189, 0.6793], ["O", 0.8319, 0.6675, 0.6156], ["Sc", 0.7324, 0.788, 0.7496], ["Sc", 0.3486, 0.2416, 0.81], ["O", 0.2349, 0.6165, 0.6699], ["O", 0.6595, 0.5213, 0.6646], ["Sc", 0.6526, 0.3882, 0.7536], ["O", 0.3645, 0.0637, 0.8034], ["O", 0.1445, 0.1927, 0.7863], ["O", 0.4696, 0.2155, 0.733], ["O", 0.188, 0.8525, 0.6167], ["Sc", 0.2227, 0.4687, 0.6992], ["O", 0.6561, 0.5773, 0.7348], ["Ca", 0.6595, 0.9948, 0.6394], ["O", 0.6301, 0.7049, 0.7859], ["O", 0.3204, 0.8115, 0.9158], ["Ca", 0.6631, 0.5571, 0.8149], ["O", 0.3158, 0.3968, 0.6688], ["O", 0.4944, 0.9911, 0.9633], ["O", 0.1932, 0.609, 0.7265], ["O", 0.4585, 0.1943, 0.6688], ["O", 0.8442, 0.1936, 0.6165], ["O", 0.342, 0.6703, 0.9648], ["Sc", 0.7212, 0.0894, 0.7579], ["O", 0.5606, 0.0275, 0.7299], ["Sc", 0.7313, 0.7194, 0.6445], ["Sc", 0.3979, 0.4486, 0.865], ["Sc", 0.3366, 0.9894, 0.645], ["O", 0.7781, 0.4583, 0.8395], ["Sc", 0.2297, 0.6736, 0.8828], ["O", 0.6429, 0.8788, 0.9071], ["Sc", 0.5729, 0.8735, 0.7011], ["O", 0.3387, 0.1747, 0.6174], ["O", 0.7617, 0.9216, 0.8405], ["O", 0.8274, 0.6666, 0.9647], ["O", 0.8306, 0.1618, 0.9626], ["O", 0.4911, 0.0083, 0.6155], ["Ca", 0.322, 0.3539, 0.9393], ["O", 0.7695, 0.957, 0.7253], ["O", 0.762, 0.4639, 0.909], ["O", 0.5107, 0.5041, 0.9646], ["Sc", 0.6792, 0.5039, 0.944], ["Ca", 0.3223, 0.2388, 0.7032], ["Sc", 0.5271, 0.3577, 0.6401], ["Ca", 0.9568, 0.4484, 0.7316], ["Sc", 0.1731, 0.3888, 0.8016], ["O", 0.3326, 0.6709, 0.6145], ["O", 0.6783, 0.3428, 0.9644], ["Sc", 0.9011, 0.1473, 0.7015], ["O", 0.2992, 0.3948, 0.7304], ["O", 0.1719, 0.7275, 0.846], ["Ca", 0.0049, 0.4093, 0.641], ["O", 0.6526, 0.8295, 0.9654], ["O", 0.6567, 0.222, 0.7754], ["Sc", 0.3895, 0.5949, 0.6463], ["O", 0.3419, 0.1868, 0.9641], ["O", 0.495, 0.3254, 0.8406], ["O", 0.3177, 0.5638, 0.7815], ["O", 0.9253, 0.2265, 0.7419], ["Sc", 0.3202, 0.8583, 0.8186], ["O", 0.9926, 0.6868, 0.7121], ["O", 0.0686, 0.1053, 0.7087], ["Sc", 0.5926, 0.7955, 0.8691], ["Sc", 0.6623, 0.4558, 0.8749], ["Sc", 0.4273, 0.0523, 0.7596], ["Ca", 0.843, 0.9802, 0.9409], ["Sc", 0.2232, 0.7721, 0.6959], ["O", 0.0221, 0.0012, 0.964], ["Sc", 0.6286, 0.867, 0.8073], ["O", 0.9951, 0.0063, 0.6171], ["O", 0.2383, 0.3223, 0.8353], ["O", 0.5005, 0.5139, 0.6166], ["Sc", 0.0196, 0.8956, 0.702], ["Sc", 0.4504, 0.5246, 0.7558], ["O", 0.8748, 0.5487, 0.7683], ["Ca", 0.9549, 0.1141, 0.8247], ["O", 0.1603, 0.8141, 0.9651], ["O", 0.8175, 0.0044, 0.7823], ["O", 0.6135, 0.6109, 0.8584], ["O", 0.6766, 0.8281, 0.6143], ["Ca", 0.6371, 0.23, 0.8231], ["O", 0.3767, 0.6185, 0.8735], ["O", 0.4635, 0.3916, 0.8987], ["Sc", 0.1618, 0.6444, 0.9451], ["O", 0.4972, 0.3906, 0.7821], ["O", 0.7174, 0.0967, 0.6821], ["Sc", 0.502, 0.8358, 0.9401]]}, "structure_after_r2scan": {"lattice_angstrom": [[9.228, 5.328, 0.0], [-9.228, 5.328, 0.0], [0.0, 0.0, 47.147]], "sites_fractional": [["Si", 0.0008, 0.5033, 0.5726], ["Si", 0.1665, 0.8373, 0.5826], ["Si", 0.9954, 0.9985, 0.5833], ["Si", 0.1697, 0.3412, 0.5821], ["Si", 0.3372, 0.6703, 0.5811], ["Si", 0.3318, 0.1658, 0.5819], ["Si", 0.5021, 0.5023, 0.5817], ["Si", 0.6687, 0.8306, 0.581], ["Si", 0.4971, 0.0004, 0.5814], ["Si", 0.6664, 0.3309, 0.5819], ["Si", 0.8349, 0.669, 0.5822], ["Si", 0.8331, 0.1679, 0.5826], ["C", 0.1686, 0.6706, 0.568], ["C", 0.3322, 0.0012, 0.5679], ["C", 0.1655, 0.1696, 0.5697], ["C", 0.3357, 0.5026, 0.568], ["C", 0.5022, 0.8359, 0.5681], ["C", 0.4999, 0.3337, 0.5688], ["C", 0.6677, 0.6651, 0.5675], ["C", 0.8329, 0.0019, 0.5684], ["C", 0.6667, 0.1664, 0.5684], ["C", 0.832, 0.5001, 0.568], ["C", 0.0002, 0.8347, 0.5686], ["C", 0.0006, 0.3347, 0.5681], ["Si", 0.1676, 0.6682, 0.5271], ["Si", 0.3328, 0.0005, 0.5281], ["Si", 0.1667, 0.1671, 0.5288], ["Si", 0.3345, 0.5001, 0.528], ["Si", 0.501, 0.8339, 0.5281], ["Si", 0.4995, 0.3328, 0.5284], ["Si", 0.6668, 0.6666, 0.5279], ["Si", 0.8327, 0.9999, 0.5284], ["Si", 0.6661, 0.1656, 0.5283], ["Si", 0.8322, 0.5, 0.5271], ["Si", 1.0, 0.8343, 0.5286], ["Si", 0.9999, 0.3324, 0.5271], ["C", 0.1667, 0.5, 0.5146], ["C", 0.3333, 0.8333, 0.5146], ["C", 0.1667, 1.0, 0.5146], ["C", 0.3333, 0.3333, 0.5146], ["C", 0.5, 0.6667, 0.5146], ["C", 0.5, 0.1667, 0.5146], ["C", 0.6667, 0.5, 0.5146], ["C", 0.8333, 0.8333, 0.5146], ["C", 0.6667, 1.0, 0.5146], ["C", 0.8333, 0.3333, 0.5146], ["C", 0.0, 0.6667, 0.5146], ["C", 0.0, 0.1667, 0.5146], ["Si", 0.1667, 0.5, 0.4744], ["Si", 0.3333, 0.8333, 0.4744], ["Si", 0.1667, 1.0, 0.4744], ["Si", 0.3333, 0.3333, 0.4744], ["Si", 0.5, 0.6667, 0.4744], ["Si", 0.5, 0.1667, 0.4744], ["Si", 0.6667, 0.5, 0.4744], ["Si", 0.8333, 0.8333, 0.4744], ["Si", 0.6667, 1.0, 0.4744], ["Si", 0.8333, 0.3333, 0.4744], ["Si", 0.0, 0.6667, 0.4744], ["Si", 0.0, 0.1667, 0.4744], ["C", 0.1667, 0.6667, 0.4611], ["C", 0.3333, 0.0, 0.4611], ["C", 0.1667, 0.1667, 0.4611], ["C", 0.3333, 0.5, 0.4611], ["C", 0.5, 0.8333, 0.4611], ["C", 0.5, 0.3333, 0.4611], ["C", 0.6667, 0.6667, 0.4611], ["C", 0.8333, 0.0, 0.4611], ["C", 0.6667, 0.1667, 0.4611], ["C", 0.8333, 0.5, 0.4611], ["C", 0.0, 0.8333, 0.4611], ["C", 0.0, 0.3333, 0.4611], ["Si", 0.1667, 0.6667, 0.421], ["Si", 0.3333, 0.0, 0.421], ["Si", 0.1667, 0.1667, 0.421], ["Si", 0.3333, 0.5, 0.421], ["Si", 0.5, 0.8333, 0.421], ["Si", 0.5, 0.3333, 0.421], ["Si", 0.6667, 0.6667, 0.421], ["Si", 0.8333, 0.0, 0.421], ["Si", 0.6667, 0.1667, 0.421], ["Si", 0.8333, 0.5, 0.421], ["Si", 0.0, 0.8333, 0.421], ["Si", 0.0, 0.3333, 0.421], ["C", 1.0, 0.5, 0.4078], ["C", 0.1667, 0.8333, 0.4078], ["C", 0.0, 0.0, 0.4078], ["C", 0.1667, 0.3333, 0.4078], ["C", 0.3333, 0.6667, 0.4078], ["C", 0.3333, 0.1667, 0.4078], ["C", 0.5, 0.5, 0.4078], ["C", 0.6667, 0.8333, 0.4078], ["C", 0.5, 1.0, 0.4078], ["C", 0.6667, 0.3333, 0.4078], ["C", 0.8333, 0.6667, 0.4078], ["C", 0.8333, 0.1667, 0.4078], ["Si", 1.0, 0.5, 0.3676], ["Si", 0.1667, 0.8333, 0.3676], ["Si", 0.0, 0.0, 0.3676], ["Si", 0.1667, 0.3333, 0.3676], ["Si", 0.3333, 0.6667, 0.3676], ["Si", 0.3333, 0.1667, 0.3676], ["Si", 0.5, 0.5, 0.3676], ["Si", 0.6667, 0.8333, 0.3676], ["Si", 0.5, 1.0, 0.3676], ["Si", 0.6667, 0.3333, 0.3676], ["Si", 0.8333, 0.6667, 0.3676], ["Si", 0.8333, 0.1667, 0.3676], ["C", 0.1667, 0.6667, 0.3543], ["C", 0.3333, 0.0, 0.3543], ["C", 0.1667, 0.1667, 0.3543], ["C", 0.3333, 0.5, 0.3543], ["C", 0.5, 0.8333, 0.3543], ["C", 0.5, 0.3333, 0.3543], ["C", 0.6667, 0.6667, 0.3543], ["C", 0.8333, 0.0, 0.3543], ["C", 0.6667, 0.1667, 0.3543], ["C", 0.8333, 0.5, 0.3543], ["C", 0.0, 0.8333, 0.3543], ["C", 0.0, 0.3333, 0.3543], ["H", 0.1667, 0.6667, 0.3316], ["H", 0.3333, 0.0, 0.3316], ["H", 0.1667, 0.1667, 0.3316], ["H", 0.3333, 0.5, 0.3316], ["H", 0.5, 0.8333, 0.3316], ["H", 0.5, 0.3333, 0.3316], ["H", 0.6667, 0.6667, 0.3316], ["H", 0.8333, 0.0, 0.3316], ["H", 0.6667, 0.1667, 0.3316], ["H", 0.8333, 0.5, 0.3316], ["H", 0.0, 0.8333, 0.3316], ["H", 0.0, 0.3333, 0.3316], ["Si", 0.9956, 0.4965, 0.002], ["Si", 0.1638, 0.8288, 0.0002], ["Si", 0.0065, 0.0003, 0.9983], ["Si", 0.1616, 0.3332, 0.9989], ["Si", 0.3347, 0.664, 0.0011], ["Si", 0.3337, 0.17, 0.9994], ["Si", 0.5006, 0.4995, 0.0001], ["Si", 0.6651, 0.8308, 0.0007], ["Si", 0.4995, 0.998, 0.9992], ["Si", 0.6677, 0.3324, 0.0004], ["Si", 0.8338, 0.6674, 1.0], ["Si", 0.8327, 0.1635, 0.9981], ["C", 0.167, 0.664, 0.0136], ["C", 0.3325, 0.9995, 0.012], ["C", 0.1674, 0.1686, 0.0129], ["C", 0.3331, 0.4979, 0.0131], ["C", 0.4993, 0.8328, 0.0135], ["C", 0.5012, 0.3333, 0.0133], ["C", 0.6663, 0.6658, 0.0134], ["C", 0.8352, 0.9984, 0.0121], ["C", 0.6661, 0.1641, 0.0123], ["C", 0.8316, 0.5001, 0.0141], ["C", 0.0006, 0.8323, 0.0132], ["C", 0.9957, 0.3298, 0.0135], ["Si", 0.1668, 0.6662, 0.0536], ["Si", 0.3331, 0.0001, 0.0528], ["Si", 0.1666, 0.167, 0.0528], ["Si", 0.3332, 0.4992, 0.0532], ["Si", 0.4998, 0.8334, 0.0535], ["Si", 0.5, 0.3333, 0.0532], ["Si", 0.6666, 0.6664, 0.0534], ["Si", 0.8342, 0.0, 0.0526], ["Si", 0.6666, 0.1661, 0.0529], ["Si", 0.8326, 0.5, 0.0536], ["Si", 0.9999, 0.8332, 0.0531], ["Si", 0.9988, 0.3318, 0.0532], ["C", 0.1667, 0.5, 0.0666], ["C", 0.3333, 0.8333, 0.0666], ["C", 0.1667, 1.0, 0.0666], ["C", 0.3333, 0.3333, 0.0666], ["C", 0.5, 0.6667, 0.0666], ["C", 0.5, 0.1667, 0.0666], ["C", 0.6667, 0.5, 0.0666], ["C", 0.8333, 0.8333, 0.0666], ["C", 0.6667, 1.0, 0.0666], ["C", 0.8333, 0.3333, 0.0666], ["C", 0.0, 0.6667, 0.0666], ["C", 0.0, 0.1667, 0.0666], ["Si", 0.1667, 0.5, 0.1068], ["Si", 0.3333, 0.8333, 0.1068], ["Si", 0.1667, 1.0, 0.1068], ["Si", 0.3333, 0.3333, 0.1068], ["Si", 0.5, 0.6667, 0.1068], ["Si", 0.5, 0.1667, 0.1068], ["Si", 0.6667, 0.5, 0.1068], ["Si", 0.8333, 0.8333, 0.1068], ["Si", 0.6667, 1.0, 0.1068], ["Si", 0.8333, 0.3333, 0.1068], ["Si", 0.0, 0.6667, 0.1068], ["Si", 0.0, 0.1667, 0.1068], ["C", 0.1667, 0.6667, 0.1202], ["C", 0.3333, 0.0, 0.1202], ["C", 0.1667, 0.1667, 0.1202], ["C", 0.3333, 0.5, 0.1202], ["C", 0.5, 0.8333, 0.1202], ["C", 0.5, 0.3333, 0.1202], ["C", 0.6667, 0.6667, 0.1202], ["C", 0.8333, 0.0, 0.1202], ["C", 0.6667, 0.1667, 0.1202], ["C", 0.8333, 0.5, 0.1202], ["C", 0.0, 0.8333, 0.1202], ["C", 0.0, 0.3333, 0.1202], ["Si", 0.1667, 0.6667, 0.1602], ["Si", 0.3333, 0.0, 0.1602], ["Si", 0.1667, 0.1667, 0.1602], ["Si", 0.3333, 0.5, 0.1602], ["Si", 0.5, 0.8333, 0.1602], ["Si", 0.5, 0.3333, 0.1602], ["Si", 0.6667, 0.6667, 0.1602], ["Si", 0.8333, 0.0, 0.1602], ["Si", 0.6667, 0.1667, 0.1602], ["Si", 0.8333, 0.5, 0.1602], ["Si", 0.0, 0.8333, 0.1602], ["Si", 0.0, 0.3333, 0.1602], ["C", 1.0, 0.5, 0.1735], ["C", 0.1667, 0.8333, 0.1735], ["C", 0.0, 0.0, 0.1735], ["C", 0.1667, 0.3333, 0.1735], ["C", 0.3333, 0.6667, 0.1735], ["C", 0.3333, 0.1667, 0.1735], ["C", 0.5, 0.5, 0.1735], ["C", 0.6667, 0.8333, 0.1735], ["C", 0.5, 1.0, 0.1735], ["C", 0.6667, 0.3333, 0.1735], ["C", 0.8333, 0.6667, 0.1735], ["C", 0.8333, 0.1667, 0.1735], ["Si", 1.0, 0.5, 0.2136], ["Si", 0.1667, 0.8333, 0.2136], ["Si", 0.0, 0.0, 0.2136], ["Si", 0.1667, 0.3333, 0.2136], ["Si", 0.3333, 0.6667, 0.2136], ["Si", 0.3333, 0.1667, 0.2136], ["Si", 0.5, 0.5, 0.2136], ["Si", 0.6667, 0.8333, 0.2136], ["Si", 0.5, 1.0, 0.2136], ["Si", 0.6667, 0.3333, 0.2136], ["Si", 0.8333, 0.6667, 0.2136], ["Si", 0.8333, 0.1667, 0.2136], ["C", 0.1667, 0.6667, 0.227], ["C", 0.3333, 0.0, 0.227], ["C", 0.1667, 0.1667, 0.227], ["C", 0.3333, 0.5, 0.227], ["C", 0.5, 0.8333, 0.227], ["C", 0.5, 0.3333, 0.227], ["C", 0.6667, 0.6667, 0.227], ["C", 0.8333, 0.0, 0.227], ["C", 0.6667, 0.1667, 0.227], ["C", 0.8333, 0.5, 0.227], ["C", 0.0, 0.8333, 0.227], ["C", 0.0, 0.3333, 0.227], ["H", 0.1667, 0.6667, 0.2497], ["H", 0.3333, 0.0, 0.2497], ["H", 0.1667, 0.1667, 0.2497], ["H", 0.3333, 0.5, 0.2497], ["H", 0.5, 0.8333, 0.2497], ["H", 0.5, 0.3333, 0.2497], ["H", 0.6667, 0.6667, 0.2497], ["H", 0.8333, 0.0, 0.2497], ["H", 0.6667, 0.1667, 0.2497], ["H", 0.8333, 0.5, 0.2497], ["H", 0.0, 0.8333, 0.2497], ["H", 0.0, 0.3333, 0.2497], ["O", 0.9916, 0.5001, 0.9674], ["Sc", 0.5632, 0.1239, 0.6988], ["Sc", 0.3208, 0.6887, 0.7581], ["O", 0.1561, 0.3443, 0.9649], ["Sc", 0.9914, 0.0447, 0.7547], ["O", 0.7236, 0.3369, 0.7129], ["Ca", 0.8613, 0.3436, 0.9358], ["O", 0.9635, 0.2913, 0.8133], ["O", 0.1666, 0.3611, 0.617], ["O", 0.821, 0.7528, 0.683], ["O", 0.1603, 0.6848, 0.7871], ["O", 0.1705, 0.8954, 0.678], ["O", 0.0795, 0.5217, 0.9099], ["Ca", 0.1502, 0.1713, 0.6404], ["Sc", 0.0326, 0.6989, 0.7559], ["O", 0.2459, 0.8391, 0.7391], ["O", 0.6687, 0.333, 0.6163], ["O", 0.4736, 0.8263, 0.8392], ["Ca", 0.3149, 0.9975, 0.9407], ["O", 0.9476, 0.8324, 0.7502], ["O", 0.4774, 0.8683, 0.7823], ["Sc", 0.7542, 0.5416, 0.6996], ["O", 0.5447, 0.7129, 0.6665], ["Ca", 0.9768, 0.511, 0.8189], ["O", 0.0084, 0.3066, 0.6864], ["O", 0.4918, 0.6847, 0.7348], ["O", 0.4155, 0.887, 0.6805], ["O", 0.8293, 0.6576, 0.6162], ["Sc", 0.7169, 0.7465, 0.7504], ["Sc", 0.334, 0.2024, 0.8098], ["O", 0.2135, 0.5789, 0.6694], ["O", 0.6481, 0.4894, 0.665], ["Sc", 0.6414, 0.3467, 0.7533], ["O", 0.3484, 0.0223, 0.8033], ["O", 0.1244, 0.1426, 0.7867], ["O", 0.4554, 0.1732, 0.7328], ["O", 0.1794, 0.8415, 0.6167], ["Sc", 0.2179, 0.4358, 0.6986], ["O", 0.6447, 0.5367, 0.7354], ["Ca", 0.6599, 0.985, 0.6387], ["O", 0.6167, 0.6626, 0.7868], ["O", 0.3168, 0.8025, 0.9156], ["Ca", 0.6461, 0.512, 0.815], ["O", 0.3116, 0.3667, 0.6689], ["O", 0.4936, 0.9855, 0.9636], ["O", 0.183, 0.5716, 0.7263], ["O", 0.4511, 0.1624, 0.6687], ["O", 0.8441, 0.1846, 0.6171], ["O", 0.3388, 0.6674, 0.9653], ["Sc", 0.7111, 0.0513, 0.758], ["O", 0.5475, 0.985, 0.7307], ["Sc", 0.7095, 0.6859, 0.6444], ["Sc", 0.3805, 0.4218, 0.8645], ["Sc", 0.3281, 0.9611, 0.645], ["O", 0.7616, 0.4178, 0.8398], ["Sc", 0.2229, 0.6566, 0.8841], ["O", 0.6374, 0.8631, 0.907], ["Sc", 0.5652, 0.8356, 0.7007], ["O", 0.3336, 0.165, 0.6173], ["O", 0.7456, 0.8882, 0.8414], ["O", 0.825, 0.6618, 0.9652], ["O", 0.829, 0.1578, 0.9632], ["O", 0.4897, 0.0004, 0.6162], ["Ca", 0.3164, 0.3413, 0.9398], ["O", 0.7612, 0.9207, 0.7267], ["O", 0.7456, 0.4469, 0.9091], ["O", 0.5065, 0.4976, 0.9647], ["Sc", 0.6762, 0.5007, 0.945], ["Ca", 0.3079, 0.1972, 0.7026], ["Sc", 0.5164, 0.3303, 0.6398], ["Ca", 0.9455, 0.4071, 0.7295], ["Sc", 0.1516, 0.3422, 0.7986], ["O", 0.3354, 0.6724, 0.6151], ["O", 0.678, 0.3421, 0.9654], ["Sc", 0.8945, 0.1087, 0.702], ["O", 0.2857, 0.3542, 0.7303], ["O", 0.1563, 0.6963, 0.8462], ["Ca", 0.9955, 0.3905, 0.6421], ["O", 0.6512, 0.8263, 0.9658], ["O", 0.6412, 0.1795, 0.7755], ["Sc", 0.3677, 0.5624, 0.644], ["O", 0.3405, 0.1799, 0.9647], ["O", 0.4778, 0.281, 0.8406], ["O", 0.3063, 0.522, 0.7811], ["O", 0.9159, 0.1886, 0.7427], ["Sc", 0.3045, 0.8175, 0.8181], ["O", 0.9797, 0.6467, 0.7118], ["O", 0.0566, 0.062, 0.7107], ["Sc", 0.5796, 0.7654, 0.8706], ["Sc", 0.639, 0.418, 0.8754], ["Sc", 0.4144, 0.0111, 0.7599], ["Ca", 0.84, 0.9763, 0.9412], ["Sc", 0.2136, 0.7383, 0.6959], ["O", 0.0183, 0.9989, 0.9642], ["Sc", 0.6111, 0.8232, 0.8082], ["O", 0.9884, 0.9977, 0.6173], ["O", 0.2324, 0.299, 0.8328], ["O", 0.5011, 0.5026, 0.6173], ["Sc", 0.0046, 0.853, 0.7019], ["Sc", 0.4388, 0.4833, 0.7555], ["O", 0.8609, 0.5023, 0.7677], ["Ca", 0.9391, 0.0705, 0.8246], ["O", 0.1626, 0.814, 0.9653], ["O", 0.8005, 0.9605, 0.783], ["O", 0.5946, 0.5753, 0.8574], ["O", 0.6721, 0.8162, 0.6153], ["Ca", 0.6217, 0.1919, 0.8232], ["O", 0.3659, 0.5891, 0.878], ["O", 0.4411, 0.3553, 0.8971], ["Sc", 0.1589, 0.6421, 0.9459], ["O", 0.4845, 0.3489, 0.7819], ["O", 0.708, 0.0562, 0.6834], ["Sc", 0.4991, 0.8278, 0.941]]}, "definitions": "The barrier for holes is the channel's valence edge less the insulator's, and that for electrons is the insulator's conduction edge less the channel's. By our own rule, the glass's valence edge passes over one filled level for every 20 anions, which in oxides usually puts it 0.2 to 0.7 eV under the highest, and with nitrogen can put it further. Its conduction edge passes over up to as many empty levels that are spread over fewer than ten atoms.", "run_times": ["r²SCAN and HSE06 on the channel's crystal (8 atoms): 8 s on 16 vCPUs (Intel Xeon).", "melt, quench and vibrations of the glass with PET-MAD, 6 runs (108 atoms): 1,575 to 2,418 s each on 4 vCPUs (AMD EPYC, Intel Xeon).", "r²SCAN relaxation of the glass in the DFT code, 6 runs (108 atoms): 128 to 762 s each on 16 vCPUs (AMD EPYC, Intel Xeon).", "levels of the glass in the DFT code, once with HSE06 and twice with dielectric-dependent PBE0, 6 runs (108 atoms): 433 to 566 s each on 16 vCPUs (AMD EPYC, Intel Xeon).", "melt and quench of the insulator on the channel with PET-MAD, 10 runs (281 atoms): 649 to 3,002 s each on 16 vCPUs (AMD EPYC, Intel Xeon).", "r²SCAN relaxation of the stack in the DFT code, 10 runs (377 atoms): 281 to 489 s each on 16 vCPUs (Intel Xeon)."]}